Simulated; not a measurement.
{"formula": "GaPaS4", "space_group": "I4_1/amd", "property": "spin–orbit splittings at the band edges", "method": {"name": "r²SCAN with spin–orbit coupling", "program": "dft", "known_error": "In our tests on 11 semiconductors with no atom heavier than tellurium, r²SCAN's split-off energies were typically 5% under the measured ones (in Carrier and Wei, arXiv:cond-mat/0403409), while its gaps are usually too narrow, and its spin splittings have had only one test against measurement (Sakano et al., arXiv:1205.3005)."}, "notes": ["The bands, and so the gap, were made self-consistent with spin–orbit coupling, with no atom moved.", "The crystal has an inversion, which with time reversal keeps every level twofold, so no band's spins are split.", "Coordinates of k are in the reciprocal axes of the conventional cell.", "The remaining notes are on the crystal's structure and ground state.", "Few compounds of Pa have been made, so a missing competing phase is likelier than usual.", "The gap in r²SCAN is typically 20 to 30% too narrow, by our tests."], "structure": {"origin_choice": 2, "cell": {"a": 8.546, "c": 7.909}, "sites": [["Ga", "4a", 0, 0.75, 0.125], ["Pa", "4b", 0, 0.25, 0.375], ["S", "16h", 0, 0.0655, 0.6717]], "relaxed_in": "r²SCAN", "starting_structure": "a calculated one from the Alexandria database"}, "values": {"r²SCAN_gap_without_the_coupling_eV": 1.14, "r²SCAN_gap_with_the_coupling_eV": 1.09, "valence_top_at": "near k = (0, 0, 0.29)", "conduction_bottom_at": "near k = (0, 0, 0.67)", "valence_spin_splitting_meV": 0, "valence_spin_splitting_coefficient_α_eV_Å": 0, "conduction_spin_splitting_meV": 0, "conduction_spin_splitting_coefficient_α_eV_Å": 0}, "ground_state": {"method": "r²SCAN", "program": "dft", "energy_above_hull_meV_per_atom": 64, "magnetic_order": "none"}, "notes_on_the_results": {"notes": ["Without the coupling, neither edge is a threefold level that lies clear of the other bands, so no split-off energy is given."]}, "run_times": {"this_property": ["r²SCAN+SOC single point with band energies (12 atoms, 32 k-points, with a search for the band edges over many further k-points): 11 s on 16 vCPUs (Intel Xeon)."]}}